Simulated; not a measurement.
{"formula": "TaNb2Al2", "space_group": "P4/mbm", "property": "Bader charges", "method": {"name": "r²SCAN, with Bader's analysis of the density", "program": "our DFT code", "known_error": "In our tests on over 100 crystals, our DFT code's and VASP's mean charges of an element differed by 0.01 e in the median, and by about 0.3 e at most, in perchlorates, where our DFT code's match a calculation with all the electrons."}, "notes": ["A Bader charge is not an oxidation state: in a salt it's usually smaller, and in an alloy it also counts how the atoms share the space.", "Our own script averages the atoms' charges, and gives any maximum of the density on a bond between two like atoms of a non-metal or metalloid to those atoms.", "Electrons between the atoms, as in an electride, count as an atom's unless the density has a maximum there.", "The values leave out spin–orbit coupling."], "caution": "Some of these results are doubtful; see the notes after them.", "structure": {"cell": {"a": 6.98, "c": 3.483}, "sites": [["Ta", "2a", 0, 0, 0], ["Nb", "4h", 0.1748, 0.6748, 0.5], ["Al", "4g", 0.3744, 0.8744, 0]], "relaxed_in": "r²SCAN", "starting_structure": "a calculated one from the Open Quantum Materials Database"}, "values": {"mean_charges_e": {"Ta": 0.13, "Nb": 0.23, "Al": null}, "mean_basin_volumes_Å3": {"Ta": 20.0, "Nb": 18.0, "Al": 13.5}, "electrons_outside_the_atoms_per_formula_unit": null}, "ground_state": {"method": "r²SCAN", "program": "our DFT code", "energy_above_hull_meV_per_atom": 11, "magnetic_order": "none"}, "notes_on_the_results": {"notes": ["The density has maxima away from the nuclei, whose 0.48 electrons per formula unit belong to no atom.", "Some are so faint that a small change of the density could remove them. Al has −0.05 e with them and about −0.29 without, so its charge is not settled.", "The basins leave out 2% of the cell, where the density is under 0.001 electrons per bohr³ or belongs to no atom."]}, "run_times": {"this_property": ["Our DFT code, r²SCAN single point with Bader charges (10 atoms, 504 k-points): 50 s on 4 vCPUs (AMD EPYC)."]}}